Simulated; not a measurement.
{"formula": "CrB2", "space_group": "P6_3/mmc", "property": "altermagnetism and spin splitting", "method": {"name": "r²SCAN", "program": "dft", "known_error": "Its classing of a given order agreed with a second analysis for all 137 antiferromagnets in our tests, so it is as sure as the calculated order and structure."}, "notes": ["The remaining notes are on the crystal's structure and ground state.", "r²SCAN puts the magnetic metals Cr, Fe and Co too low in energy beside many of their compounds, so one that has been made can seem unstable, most of all where that element is among its competing phases."], "caution": "The crystal's structure or ground state is in some doubt; see the notes after the results.", "structure": {"cell": {"a": 2.904, "c": 12.737}, "sites": [["Cr", "4f", "1/3", "2/3", 0.639], ["B", "2b", 0, 0, 0.25], ["B", "2c", "1/3", "2/3", 0.25], ["B", "4f", "1/3", "2/3", 0.025]], "relaxed_in": "r²SCAN", "starting_structure": "a guess, made by putting other elements into another crystal's structure, and relaxing or resizing it with learned potentials"}, "values": {"is_altermagnet": false, "largest_spin_moment_within_a_sphere_μB": 0.31}, "measured": ["Measured on CrB2 (hexagonal C32 (AlB2-type), P6/mmm): ordered moment 0.5 μB (single crystal, for Cr, neutron scattering).", "Measured on CrB2 (P6/mmm): ordered moment 0.5 μB (for Cr, in a cycloidal order, by neutron scattering, on a very thin sample)."], "ground_state": {"method": "r²SCAN", "program": "dft", "energy_above_hull_meV_per_atom": 11, "magnetic_order": "antiferromagnetic", "kind_of_order_is_decided_in_this_method": false}, "notes_on_the_results": {"notes": ["In the calculated order, spins are parallel out to 2.83 Å, and opposed in 2/3 of the Cr–Cr pairs at 2.90 Å and in 2/3 at 3.92 Å. The real crystal's pattern can be another.", "It isn't an altermagnet, since a translation takes one spin's atoms to the other's, which makes the two spins' bands the same at every k-point. None of the orders that were searched is one.", "The remaining notes are on the crystal's structure and ground state.", "The crystal lies 11 meV per atom above another structure of this formula, a measured one (COD 1510641) in space group P6/mmm.", "The magnetic order is undecided, since the lowest states are too close to rank with confidence. DFT often gives a metal weak moments that the real one lacks, so this one's may not be real."]}}